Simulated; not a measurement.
{"formula": "CeScSi3", "space_group": "Cmcm", "property": "electric field gradients and quadrupole couplings", "method": {"name": "r²SCAN", "program": "dft", "known_error": "In our tests on 74 crystals, none a known magnet or with a U, 83 quadrupole couplings lay typically 10% from the measured ones, but small ones can be far off, and in four salts with nearly degenerate d orbitals Fe's Mössbauer splittings were mostly 1.6 to 3 times too large."}, "notes": ["The gradients are for atoms at rest. Vzz is the tensor's principal value of largest size. A coupling is the size of eQVzz/h, for the isotope's tabulated quadrupole moment Q (Stone, IAEA, INDC(NDS)-0833, 2021). A site's number counts its element's sites in the structure's order.", "Spin–orbit coupling is left out, which can move the gradients at and beside Ce. In our tests it moved some heavy elements' by next to nothing, and Bi's in Bi₂Se₃ by over half.", "The gradients are those of the magnetic state, whose order, uneven filling of the orbitals or slight distortion can give a site a gradient or an asymmetry that the structure's symmetry forbids. Where it makes a site's atoms differ, the largest is given. An NQR line leaves out the hyperfine field of that order, which would split it.", "The remaining notes are on the crystal's structure and ground state.", "r²SCAN leaves the 4f electron of trivalent Ce at the Fermi level, which can make an insulator a metal. A partly filled 4f shell has several states in r²SCAN, and a calculation can end in one that is up to 0.1 eV per atom above the lowest.", "r²SCAN can give a metal moments that are too large, or that the real one lacks, and can choose the wrong order."], "caution": "Some of these results are doubtful; see the notes after them.", "values": {"sites": {"Ce": {"Vzz_1e21_V_per_m2": null}, "Sc": {"Vzz_1e21_V_per_m2": -1.01, "asymmetry": 0.24, "Vzz_axis": "along b (towards a neighbouring Si)", "isotope": "45Sc", "quadrupole_coupling_size_MHz": 5.36, "highest_NQR_line_MHz": 1.14}, "Si1": {"Vzz_1e21_V_per_m2": -3.38, "asymmetry": 0.32}, "Si2": {"Vzz_1e21_V_per_m2": -2.69, "asymmetry": 0.47}, "Si3": {"Vzz_1e21_V_per_m2": -2.23, "asymmetry": 0.12}}}, "structure": {"cell": {"a": 4.127, "b": 24.176, "c": 3.876}, "sites": [["Ce", "4c", 0, 0.0735, 0.25], ["Sc", "4c", 0, 0.7964, 0.25], ["Si", "4c", 0, 0.3759, 0.25], ["Si", "4c", 0, 0.4736, 0.25], ["Si", "4c", 0, 0.6834, 0.25]], "relaxed_in": "r²SCAN", "starting_structure": "a calculated one from the Alexandria database"}, "ground_state": {"method": "r²SCAN", "program": "dft", "energy_above_hull_meV_per_atom": 23, "magnetic_order": "antiferromagnetic"}, "notes_on_the_results": {"notes": ["In 10²¹ V/m², Vzz comes out as −3.72 (asymmetry 0.85) at Ce. That isn't given as a value, since the f shell may be partly filled, and this calculation can't be relied on for which of its orbitals are filled.", "At Si1, Si2 and Si3, a coarser mesh of k-points may change the gradient by up to a quarter, or by 0.04 × 10²¹ V/m² where it is small.", "Where the asymmetry is near 1, Vzz's sign and axis say little.", "The remaining notes are on the crystal's structure and ground state.", "In its magnetic order, a distortion strains the crystal by up to 0.3%, which is averaged out in the structure that is given."]}, "run_times": {"this_property": ["r²SCAN single point with electric field gradients, 2 runs (20 atoms, spin-polarised): 5.7 min (480 k-points) and 6.1 min (288 k-points) on 16 vCPUs (Intel Xeon)."]}}